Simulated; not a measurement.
{"formula": "MoC0.233P0.767", "space_group": "P-6m2", "property": "random alloy", "of": {"alloy": "MoC1-xPx", "x": 0.767}, "method": {"name": "r²SCAN on a special quasirandom cell of 60 atoms, at 0 K and without the entropy of mixing", "program": "The DFT code, and icet 4.0 for the arrangement", "known_error": "We have no test on such alloys, and in our tests on eight alloys of two metals, the mixing energy missed the measured or fitted one by 17 meV per atom on average, and by 48 in Cu–Au."}, "notes": ["Neither end member was found to have moments, and the cell was calculated without spin.", "The distances are means over each shared site's 6 nearest atoms.", "Our list of phases has no other structure of this formula, so none was compared."], "values": {"mixing_energy_meV_per_atom": 120.8, "interaction_parameter_eV_per_shared_site": 1.351, "formation_energy_eV_per_atom": -0.46, "density_g_per_cm3": 7.54, "volume_Å3_per_atom": 13.49, "volume_above_vegards_law_percent": 0.8, "mean_nearest_neighbour_distances_Å": {"Mo–C": 2.31, "Mo–P": 2.43}}, "structure": {"cell": {"a": 3.17, "c": 3.1}, "sites": [["Mo", "1a", 0, 0, 0], [{"C": 0.233, "P": 0.767}, "1d", "1/3", "2/3", 0.5]], "relaxed_in": "r²SCAN", "starting_structure": "one between the relaxed MoC and MoP, both begun in the structure of MoC, which is a calculated one from the Materials Project"}, "ground_state": {"method": "r²SCAN", "program": "dft", "energy_above_hull_meV_per_atom": 121}, "notes_on_the_results": {"notes": ["The mixing energy takes the end members on the cell's own k-points, and would be 120.9 meV per atom with them on their usual meshes. In our tests on small cells of metals, the k-points left errors of up to 4 meV per atom in the mixing energy.", "The structure is the supercell's average, in MoC's symmetry, and the atoms lie up to 0.20 Å from its sites. A learned potential took the relaxation's first steps, and DFT finished it.", "The formation energy is relative to bcc Mo, black P (measured enthalpies usually start from red P or else from white P, which lies higher) and graphite."]}, "run_times": {"this_property": ["r²SCAN single point, 10 runs (2 atoms): from 4 s (8×8×8 k-mesh, spin-polarised) to 33 s (3,750 k-points) on 4 vCPUs (AMD EPYC), summing to 1.8 min.", "r²SCAN single point (60 atoms, 5×5×5 k-mesh): 2.7 min on 16 vCPUs (AMD EPYC).", "r²SCAN relaxation, 4 runs (2 atoms): from 8 s (5,202 k-points, 6 steps) to 18 s (21×21×21 k-mesh, 5 steps) on 4 vCPUs (AMD EPYC), summing to 54 s.", "r²SCAN relaxation (60 atoms, 60 k-points, 5 steps): 2.9 min on 16 vCPUs (AMD EPYC).", "r²SCAN single point with band energies, 2 runs (2 atoms): 8 s (14×14×14 k-mesh, bands at 642 k-points) and 8 s (12×12×12 k-mesh, bands at 502 k-points) on 4 vCPUs (AMD EPYC).", "The learned potential PET-MAD, first guess at the structure, which DFT may not use (2 atoms): 12 s on 4 vCPUs (AMD EPYC).", "The learned potential PET-MAD, relaxations of the shaken end members, with the choice of their supercell (60 atoms): 37 s on 4 vCPUs (AMD EPYC).", "icet and the learned potential PET-MAD, search for a special quasirandom structure, and its relaxation to start DFT from (60 atoms): 37 s on 4 vCPUs (AMD EPYC).", "Together these used 1.8 vCPU-hours.", "Its runs, timed or not, include those on its pure end members."]}}